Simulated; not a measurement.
{"formula": "CeCuNTe", "space_group": "P4/nmm", "property": "effective masses", "method": {"name": "r²SCAN without spin–orbit coupling or phonons, as the bare bands' conductivity masses, averaged over each edge's carriers at 300 K", "program": "The DFT code and BoltzTraP2 26.3.1"}, "notes": ["A carrier's mass is the harmonic mean over directions.", "The distance to the next band is the least at one k-point, among the states within 0.1 eV of the edge.", "Spin–orbit coupling on its heavy atoms can change the masses markedly.", "Spin–orbit coupling splits a degenerate valence top, and can make the holes' density-of-states mass lighter.", "Coordinates of k are in the reciprocal axes of the conventional cell.", "The remaining notes are on the crystal's structure and ground state.", "The ground state's two gaps alone don't show whether spin–orbit coupling has inverted the bands.", "r²SCAN puts Cu's and Ag's filled d levels too high, so such a compound's gap is typically 0.6 to 1.1 eV too narrow, and can close.", "With spin–orbit coupling a gap in r²SCAN is usually too narrow, unless the bands are inverted, so it needn't be nearer the real one than the gap without."], "caution": "Some of these results are doubtful; see the notes after them.", "structure": {"origin_choice": 2, "cell": {"a": 4.052, "c": 9.425}, "sites": [["Ce", "2c", 0.25, 0.25, 0.3848], ["Cu", "2a", 0.75, 0.25, 0], ["N", "2b", 0.75, 0.25, 0.5], ["Te", "2c", 0.25, 0.25, 0.8211]], "relaxed_in": "r²SCAN", "starting_structure": "a calculated one, made by putting other elements into a structure from the Materials Project or the Crystallography Open Database and relaxing it with the learned potential PET-OMat"}, "values": {"electron_mass_mₑ": 8.3, "electron_masses_by_direction_mₑ": {"in the ab plane": 9.0, "along c": 7.1}, "electron_density_of_states_mass_mₑ": 17, "effective_density_of_conduction_states_at_300_K_per_cm3": 1.7e+21, "conduction_bottom_at": "near k = (0.42, 0, 0.5)", "distance_to_the_next_conduction_band_eV": 0.0, "hole_mass_mₑ": 0.56, "hole_masses_by_direction_mₑ": {"in the ab plane": 0.46, "along c": 1.0}, "hole_density_of_states_mass_mₑ": 1.2, "effective_density_of_valence_states_at_300_K_per_cm3": 3.4e+19, "valence_top_at": "Γ", "distance_to_the_next_valence_band_eV": 0.0}, "ground_state": {"method": "r²SCAN", "program": "dft", "energy_above_hull_meV_per_atom": 2, "magnetic_order": "none"}, "notes_on_the_results": {"notes": ["Two bands meet at the valence top, to within 5 meV.", "HSE06 puts the conduction bottom at Z, so the electrons' masses may differ from these.", "With spin–orbit coupling the conduction bottom is at Γ, so the electrons' masses may differ from these.", "The gap of these bands, 0.27 eV, is well under HSE06's with spin–orbit coupling, 0.53, so their edges may be other states than the real ones, or have other shapes.", "The conduction band may be cerium's 4f, which r²SCAN misplaces."], "on_the_method": {"known_error": "We have no test on bands as narrow as its electrons', whose masses depend strongly on the functional, and whose real carriers often hop as small polarons."}}, "run_times": {"this_property": ["r²SCAN single point with band energies, 2 runs (8 atoms, 144 k-points): 8 s (bands at 1 k-point) and 10 s (bands at 40 k-points) on 4 vCPUs (AMD EPYC).", "r²SCAN single point with band energies, 5 runs (8 atoms, 144 k-points): from 7 s (bands at 238 k-points) to 18 s (bands at 320 k-points) on 16 vCPUs, summing to 55 s.", "BoltzTraP2, band interpolation and Boltzmann transport (8 atoms, 14 bands, 700 irreducible k-points): 23 s on 4 vCPUs (Intel Xeon).", "Together these used 17 vCPU-minutes."]}}